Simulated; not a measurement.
{"formula": "RuCuZnGa", "space_group": "F-43m", "property": "relaxed structure and formation energy", "method": {"name": "r²SCAN", "program": "dft", "known_error": "On alloys and other crystals with few anions or none in our tests, it missed measured formation enthalpies by 0.05 eV per atom and volumes by 1.5% on average. Its competing phases and elements may have used any of our builds. Put on one zero, their energies agreed within 0.13 meV per atom in nine of ten, but about one magnetic run in fifty ended in another state."}, "notes": ["A learned potential took the relaxation's first steps, and DFT finished it. No distortion of lower symmetry was looked for, except any that an order of spins or orbitals brings, so the crystal may be unstable against one.", "The hull is built from a list of measured and predicted phases of these elements, in the same method. Most of those were relaxed by a learned potential and then loosely by DFT, which in a few left the potential's cell as it was.", "In our tests the cohesive energies of 22 transition metals missed by 0.4 eV per atom on average, and a compound carries its elements' errors in proportion.", "The states at the Fermi level are averaged over about 0.1 eV.", "The formation energy is relative to hcp Ru, fcc Cu, hcp Zn and α-Ga.", "Our list of phases has no other structure of this formula, so none was compared."], "structure": {"cell": {"a": 5.935}, "sites": [["Ru", "4a", 0, 0, 0], ["Cu", "4b", 0.5, 0.5, 0.5], ["Zn", "4c", 0.25, 0.25, 0.25], ["Ga", "4d", 0.75, 0.75, 0.75]], "relaxed_in": "r²SCAN", "before_relaxation": {"source": "a calculated one from the Open Quantum Materials Database", "space_group": "F-43m", "cell": {"a": 6.007}, "sites": [["Ru", "4a", 0, 0, 0], ["Cu", "4b", 0.5, 0.5, 0.5], ["Zn", "4c", 0.25, 0.25, 0.25], ["Ga", "4d", 0.75, 0.75, 0.75]]}}, "values": {"formation_energy_eV_per_atom": -0.147, "energy_above_hull_meV_per_atom": 88, "cohesive_energy_eV_per_atom": 3.77, "band_gap_eV": 0.0, "states_at_fermi_level_per_eV_per_atom": 0.38, "unenhanced_sommerfeld_coefficient_mJ_per_K2_per_mol_of_atoms": 0.91, "density_g_per_cm3": 9.52, "volume_Å3_per_atom": 13.07, "magnetic_order": "none", "dimensions_of_bonding": 3, "is_polar": false, "nearest_neighbours_Å": {"Cu–Zn": 2.57, "Ru–Ga": 2.57, "Ru–Zn": 2.57}, "neighbours": {"Ru": "4 Zn at 2.57 Å, 4 Ga at 2.57 Å and 6 Cu at 2.97 Å", "Cu": "4 Zn at 2.57 Å, 4 Ga at 2.57 Å and 6 Ru at 2.97 Å", "Zn": "4 Cu at 2.57 Å, 4 Ru at 2.57 Å and 6 Ga at 2.97 Å", "Ga": "4 Ru at 2.57 Å, 4 Cu at 2.57 Å and 6 Zn at 2.97 Å"}, "lowest_mixture_of_other_formulas": [{"formula": "RuCuZn2", "space_group": "P4/mmm", "share_of_atoms": 0.4, "formation_energy_eV_per_atom": -0.137, "structure_is_from": "Alexandria"}, {"formula": "RuGa2", "space_group": "Fddd", "share_of_atoms": 0.375, "formation_energy_eV_per_atom": -0.439, "structure_is_from": "the Materials Project"}, {"formula": "Cu3Zn", "space_group": "Pm-3m", "share_of_atoms": 0.2, "formation_energy_eV_per_atom": -0.076, "structure_is_by_analogy": true}, {"formula": "Ru", "share_of_atoms": 0.025}], "energy_above_that_mixture_meV_per_atom": 88}, "notes_on_the_results": {"notes": ["No lower state came from starting with parallel or opposed spins."]}, "run_times": {"relaxation_and_ground_state": ["The learned potential PET-MAD, first guess at the structure, which DFT may not use (4 atoms): 13 s on 4 vCPUs (Intel Xeon).", "r²SCAN single point, 8 runs: from 6 s (4 atoms, 864 k-points, light settings) to 33 s (8 atoms, 432 k-points, spin-polarised, light settings) on 4 vCPUs (Intel Xeon), summing to 1.9 min.", "r²SCAN relaxation, 2 runs (4 atoms, 4 steps): 10 s (9×9×9 k-mesh) and 20 s (16×16×16 k-mesh) on 4 vCPUs (Intel Xeon).", "r²SCAN single point with band energies (4 atoms, 1,024 k-points, bands at 145 k-points): 9 s on 4 vCPUs (Intel Xeon).", "Together these used 11 vCPU-minutes."]}}